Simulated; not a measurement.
{"formula": "Ti4CoNi", "space_group": "P4/mcc", "property": "electric field gradients and quadrupole couplings", "method": {"name": "r²SCAN", "program": "our DFT code", "known_error": "In our tests on 74 crystals, none a known magnet or with a U, 83 quadrupole couplings lay typically 10% from the measured ones, but small ones can be far off, and in four salts with nearly degenerate d orbitals Fe's Mössbauer splittings were mostly 1.6 to 3 times too large."}, "notes": ["The gradients are for atoms at rest. Vzz is the tensor's principal value of largest size. A coupling is the size of eQVzz/h, for the isotope's tabulated quadrupole moment Q (Stone, IAEA, INDC(NDS)-0833, 2021).", "The gradient at Ni is less sure than the known error says. In our repeats of gradients over 0.3 × 10²¹ V/m² that passed our other checks, our DFT code's and VASP's sizes differed by over a quarter at 17 of 48 sites of Ni and 12 of 44 of Ir, against 4% of all others.", "The gradients are those of the magnetic state, whose order, uneven filling of the orbitals or slight distortion can give a site a gradient or an asymmetry that the structure's symmetry forbids. Where it makes a site's atoms differ, the largest is given. An NQR line leaves out the hyperfine field of that order, which would split it.", "The remaining notes are on the crystal's structure and ground state.", "r²SCAN puts the magnetic metals Cr, Fe and Co too low in energy beside many of their compounds, so one that has been made can seem unstable, most of all where that element is among its competing phases."], "caution": "Some of these results are doubtful; see the notes after them.", "values": {"sites": {"Ti": {"Vzz_1e21_V_per_m2": 3.84, "asymmetry": 0.76, "isotope": "49Ti", "quadrupole_coupling_size_MHz": 23.0, "highest_NQR_line_MHz": 4.62}, "Co": {"Vzz_1e21_V_per_m2": -4.3, "asymmetry": 0.0, "Vzz_axis": "along c (towards a neighbouring Co)", "isotope": "59Co", "quadrupole_coupling_size_MHz": 43.7, "highest_NQR_line_MHz": 9.37}, "Ni": {"Vzz_1e21_V_per_m2": 0.04}}}, "structure": {"cell": {"a": 5.912, "c": 5.05}, "sites": [["Ti", "8m", 0.1621, 0.328, 0], ["Co", "2a", 0, 0, 0.25], ["Ni", "2c", 0.5, 0.5, 0.25]], "relaxed_in": "r²SCAN", "starting_structure": "a calculated one from the Alexandria database"}, "ground_state": {"method": "r²SCAN", "program": "our DFT code", "energy_above_hull_meV_per_atom": 66, "magnetic_order": "antiferromagnetic", "kind_of_order_is_decided_in_this_method": false}, "notes_on_the_results": {"notes": ["By Löwdin's projections, Co's d orbitals hold 7.92 electrons, and dxy + dx²−y² − (dxz + dyz)/2 − dz² is +0.01, with z along the axis of Vzz. These counts move charge from anions to cations, so they compare only between sites with like neighbours, and to about 0.03 electron. A positive imbalance makes Vzz more positive, but uneven p orbitals, which aren't counted, often outweigh it.", "At Ti and Ni, a coarser mesh of k-points may change the gradient by up to a quarter, or by 0.04 × 10²¹ V/m² where it is small.", "At Ni the asymmetry comes out as 0.00, and 61Ni's coupling and highest NQR line as 0.149 and 0.075 MHz. Only Vzz is given as a value, and it shows only that the gradient is near zero, since in a metal so small a one may be mostly the k-mesh's noise.", "The remaining notes are on the crystal's structure and ground state.", "Another structure of this formula, one from OQMD in space group P4/mmm, lies 57 meV per atom below the crystal.", "The magnetic order is undecided, since the lowest states are too close to rank with confidence. DFT often gives a metal weak moments that the real one lacks, so this one's may not be real."]}, "run_times": {"this_property": ["Our DFT code, r²SCAN single point with electric field gradients, 2 runs (24 atoms, spin-polarised): 28 s (250 k-points) and 2.3 min (512 k-points) on 16 vCPUs.", "Our DFT code, r²SCAN single point (24 atoms, 250 k-points, spin-polarised): 34 s on 16 vCPUs (AMD EPYC).", "Together these used 53 vCPU-minutes."]}}